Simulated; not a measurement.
{"molecule": "Mo(CO)3(PF3)", "what": "The cross section and rate for the ionisation of tricarbonyl(trifluorophosphine)molybdenum by electrons, with its polarisability, in the gas", "formula": "C3F3MoO3P", "ligands": {"CO": "carbonyl", "PF3": "trifluorophosphine"}, "about": "Each species is calculated as one molecule in vacuum, in its lowest form found. Molecules are chosen to fill series, and some have never been made.", "series": ["The ions of M(CO)3(PF3), in the gas", "The ions of Mo(CO)3L (L neutral), in the gas", "The ions of Mo(CO)ₙ(PF3), in the gas", "The ions of Mo(CO)₄₋ₙ(PF3)ₙ, in the gas"], "method": {"structure": "The lowest form found of the neutral, a singlet, from starts that the learned potential OrbMol-v2 proposed. It was relaxed in ωB97X-D3(BJ), in PySCF.", "cross_section": "The binary-encounter-Bethe (BEB) model of Kim and Rudd (Phys. Rev. A 50, 3954), a formula with no fitted constant, on the binding and kinetic energies of Hartree–Fock orbitals from PySCF 2.15.1. Those are in def2-TZVP. The level with the largest share (98%) of the orbital that ωB97X-D3(BJ)'s ion lacks is moved to ωB97M-V's vertical ionisation energy, as is any that lies above that, and the others keep Hartree–Fock's energies, which are often too deep. The rates depend strongly on those levels, so they're rougher than the peak. It's the total over all the ions that a collision gives, but leaves out excitation followed by autoionisation. Orbitals of like energies are listed together. Atoms beyond Ne have that basis uncontracted, and SBKJC core potentials, after Huo and Kim (Chem. Phys. Lett. 319, 576). Ionisation from those cores is left out.", "on_G₀W₀'s_levels": "The same sum, on ωB97X-D3(BJ)'s orbitals in that basis, with their binding energies from PySCF's G₀W₀ (density-fitted, by analytic continuation), and with no level moved. Each estimates a band of the photoelectron spectrum, without spin–orbit coupling, though beyond about 20 eV a real band often breaks up into satellites. Levels that DFT puts deeper than 40 eV only keep DFT's energies, and are marked so. A level's make-up is Löwdin's, in the free atoms' orbitals.", "dipole_and_polarisability": "ωB97M-V without its VV10 term, in PySCF, with all electrons in x2c-TZVPPall and diffuse functions. The polarisability is the electronic part alone, from the dipole in small static fields."}, "checks_against_measurements": ["On 1 measured peak cross section of a transition metal's compound, BEB on Hartree–Fock's levels is off by 0.30 Å² (2.0%), but that is too few to judge. BEB on G₀W₀'s levels is off by 9.7%.", "The rates, and the cross sections away from the peak, aren't checked.", "On 23 measured first photoelectron bands of transition metals' compounds (mostly closed shells), G₀W₀ is off by a mean of 0.25 eV (2.6%) and at most 0.7 eV, which passes the limit of 5% that was set beforehand. Their deeper levels aren't checked.", "On 16 measured polarisabilities (of hydrides, halides, three metallocenes and OsO4), ωB97M-V is off by a mean of 0.31 Å³ (3.6%), which passes the limit of 6% that was set beforehand, as do its trends. It had no case like this one, so this counts as unchecked."], "vertical_ionisation_energy_eV": {"ωB97M-V": 8.3, "PBE0-D3(BJ)": 8.52, "r²SCAN-D4": 8.59, "B2GP-PLYP-D3(BJ)": 8.68}, "Hartree–Fock_orbitals_[binding_eV,kinetic_eV,electrons]": [[9.0, 45.4, 4, "moved to the ionisation energy"], [9.2, 44.6, 2], [13.9, 46.6, 2], [16.3, 54.6, 2], [16.8, 52.5, 6], [17.1, 50.9, 4], [17.8, 51.5, 4], [18.1, 49.4, 2], [18.4, 90.7, 2], [18.8, 87.7, 4], [20.0, 81.6, 4], [21.1, 69.4, 4], [21.6, 66.6, 2], [21.8, 74.1, 4], [22.3, 66.9, 2], [25.3, 62.6, 2], [40.2, 76.9, 4], [41.4, 77.8, 2], [44.8, 104.7, 4], [46.2, 92.7, 2], [50.1, 48.9, 6], [81.2, 32.5, 2], [309.4, 436.2, 6], [561.6, 794.4, 6], [717.0, 1013.4, 6]], "BEB_cross_section_Å²": {"10 eV": 0.675, "12 eV": 1.59, "15 eV": 2.81, "20 eV": 5.18, "30 eV": 10.5, "50 eV": 15.7, "70 eV": 17.6, "100 eV": 18.1, "200 eV": 15.6, "500 eV": 9.82, "1000 eV": 6.14}, "its_peak": {"eV": 94, "Å²": 18.1}, "BEB_rate_coefficient_for_Maxwellian_electrons_m³_per_s": {"kT = 2 eV": {"value": 7.6e-16, "with_the_methods'_highest_and_lowest_ionisation_energies": [6.2e-16, 7.6e-16]}, "kT = 3 eV": {"value": 4.4e-15, "with_the_methods'_highest_and_lowest_ionisation_energies": [3.9e-15, 4.4e-15]}, "kT = 5 eV": {"value": 2.3e-14, "with_the_methods'_highest_and_lowest_ionisation_energies": [2.1e-14, 2.3e-14]}, "kT = 10 eV": {"value": 1.1e-13, "with_the_methods'_highest_and_lowest_ionisation_energies": [1.1e-13, 1.1e-13]}}, "on_G₀W₀'s_levels": {"G₀W₀_levels_[binding_eV,kinetic_eV,electrons,make-up]": [[8.3, 48.3, 4, "68% Mo 4d"], [8.5, 47.3, 2, "69% Mo 4d"], [12.4, 53.6, 2, "30% F 2p, 21% P 3s"], [14.5, 54.9, 4, "39% O 2p, 21% C 2p"], [15.1, 60.4, 6, "49% O 2p, 24% C 2p"], [15.5, 56.9, 4, "38% O 2p, 25% C 2p"], [15.7, 86.3, 2, "83% F 2p"], [15.9, 69.4, 2, "49% F 2p, 23% O 2p"], [16.1, 52.4, 4, "62% O 2p, 31% C 2p"], [16.1, 84.0, 2, "85% F 2p"], [17.3, 81.5, 4, "98% F 2p"], [18.1, 69.2, 2, "47% O 2p, 20% C 2s"], [18.3, 65.4, 2, "55% F 2p"], [18.6, 67.2, 2, "29% O 2p, 29% F 2p"], [19.1, 64.6, 2, "42% O 2p, 22% C 2s"], [19.3, 73.7, 4, "74% F 2p"], [22.4, 62.5, 2, "57% F 2p, 24% P 3s"], [33.8, 78.0, 4, "57% O 2s"], [34.9, 79.0, 2, "57% O 2s"], [38.1, 105.4, 4, "88% F 2s"], [39.7, 90.2, 2, "75% F 2s"], [44.8, 49.2, 6, "97% Mo 4p", "DFT's"], [71.7, 32.8, 2, "94% Mo 4s", "DFT's"], [282.8, 435.4, 6, "99% C 1s", "DFT's"], [524.8, 793.7, 6, "100% O 1s", "DFT's"], [675.1, 1012.8, 6, "100% F 1s", "DFT's"]], "BEB_cross_section_Å²": {"10 eV": 0.762, "12 eV": 1.69, "15 eV": 3.02, "20 eV": 6.64, "30 eV": 12.9, "50 eV": 18.7, "70 eV": 20.7, "100 eV": 21.1, "200 eV": 18.0, "500 eV": 11.2, "1000 eV": 6.99}, "its_peak": {"eV": 90, "Å²": 21.2}, "BEB_rate_coefficient_for_Maxwellian_electrons_m³_per_s": {"kT = 2 eV": 8.4e-16, "kT = 3 eV": 5.1e-15, "kT = 5 eV": 2.7e-14, "kT = 10 eV": 1.3e-13}, "agreement": "Its first level, at 8.27 eV, is within 1% of ωB97M-V's vertical ionisation energy without its spin–orbit shift. Its peak is 17% above that on Hartree–Fock's levels, and its rate at kT = 3 eV is 15% above theirs."}, "in_ωB97M-V": {"dipole_moment_D": 4.39, "mean_polarisability_Å³": 17.0}, "atoms_in_ωB97X-D3(BJ)_Å": "Mo 0.000 0.000 0.000; C 0.149 1.517 -1.168; O 0.261 2.415 -1.878; C 1.603 0.754 1.034; O 2.551 1.198 1.477; C 1.264 -0.882 -1.145; O 2.029 -1.386 -1.841; F -2.087 -2.274 -1.490; P -1.633 -0.770 -1.476; F -3.062 -0.119 -1.525; F -1.295 -0.642 -2.995", "run_times": ["ωB97X-D3(BJ) relaxations of a neutral species, with its vibrations, and its single points in four functionals and with spin–orbit coupling, and its ions at that structure, its Hartree–Fock orbitals and its dipole in small fields, in PySCF (11 atoms): 2,907 s on 8 vCPUs (AMD EPYC).", "ωB97X-D3(BJ) single points of a neutral and its cation, with the neutral's Hartree–Fock orbitals and G0W0 levels, in PySCF (11 atoms): 344 s on 8 vCPUs (AMD EPYC)."]}